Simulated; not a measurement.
{"formula": "ZnIn5", "space_group": "P-6m2", "property": "plasma frequency and Fermi velocity", "method": {"name": "r²SCAN", "program": "The DFT code and BoltzTraP2 26.3.1", "known_error": "In our tests on 28 metals, its plasma frequencies missed the measured ones by 13% in the median and were mostly too high, most of all in the magnets Fe and FeSn, at 1.7 and 2.6 times the measured."}, "notes": ["BoltzTraP2 interpolated the bands from 1960 irreducible k-points. The sums over the Fermi surface are at 300 K, without spin–orbit coupling. The plasma frequency is Drude's, unscreened. All electrons are taken to have one mean free path λ, which isn't calculated. Correlations that make electrons heavier are left out."], "values": {"plasma_frequency_eV": 8.96, "rms_fermi_velocity_1e5_m_per_s": 13.3, "resistivity_times_mean_free_path_1e-16_ohm_m2": 8.53, "lowest_plasma_frequency_eV": 8.49, "highest_plasma_frequency_eV": 9.19, "resistivity_times_mean_free_path_along_best_axis_1e-16_ohm_m2": 8.21, "resistivity_times_mean_free_path_along_worst_axis_1e-16_ohm_m2": 9.25}, "structure": {"cell": {"a": 3.315, "c": 15.527}, "sites": [["Zn", "1a", 0, 0, 0], ["In", "1d", "1/3", "2/3", 0.5], ["In", "2g", 0, 0, 0.32], ["In", "2h", "1/3", "2/3", 0.1428]], "relaxed_in": "r²SCAN", "starting_structure": "a calculated one from the Alexandria database"}, "ground_state": {"method": "r²SCAN", "program": "dft", "energy_above_hull_meV_per_atom": 85, "magnetic_order": "none"}, "notes_on_the_results": {"notes": ["The plasma frequency is 9.19 eV in the ab plane and 8.49 along c, with a root mean square of 8.96. On their own k-mesh, these sums have 0.43 states per eV and atom at the Fermi level.", "The resistivity times λ is 8.21 × 10⁻¹⁶ Ω m² in the ab plane and 9.25 along c, with a harmonic mean of 8.53."]}, "run_times": {"this_property": ["r²SCAN single point with band energies, 2 runs (6 atoms, 432 k-points): 16 s (bands at 132 k-points) and 18 s (bands at 48 k-points) on 4 vCPUs (Intel Xeon).", "r²SCAN single point with band energies, 7 runs (6 atoms, 432 k-points): from 7 s (bands at 320 k-points) to 29 s (bands at 1,960 k-points) on 16 vCPUs, summing to 2.1 min.", "BoltzTraP2, band interpolation and Boltzmann transport, 5 runs (6 atoms): from 9 s (7 bands, 48 irreducible k-points) to 35 s (8 bands, 1,960 irreducible k-points) on 4 vCPUs (AMD EPYC), summing to 79 s.", "Together these used 41 vCPU-minutes."]}}